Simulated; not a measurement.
{"film": "MoSi2", "face": "tetragonal MoSi₂(112)", "precursor": "MoBr4", "co_reactants": ["SiH4", "H2"], "about": "A calculated cycle of thermal atomic layer deposition (ALD), in growth on one face of the film itself, so it says nothing of nucleation on another material. Its values are calculated, and use a measurement only where they say so. The precursor and the process may never have been tried, and volatility wasn't calculated. * marks an adsorbed species, (g) a gas and (s) a solid. Formulas show which atoms are joined, and no multiple bonds.", "caveat": "In rev-vdW-DF2's tests of this slab with Cl, CO and an adatom, a finer k-mesh than the energies' moved an energy of adsorption by up to 0.02 eV (1.8%), a wider cell (where the site was the same) by 0.03 eV (2.3%), and more held layers by 0.09 eV (7.4%), where the percentages are of those energies' mean size. Its outer atoms shift off their symmetric places, in patterns that lie within 0.02 eV a cell of one another. The film is taken to be this form of the crystal, though it may grow in another, or be amorphous.", "series": ["Thermal ALD on tetragonal MoSi₂(112) with SiH4 and then H2, in which the metal's precursor changes", "Thermal ALD on tetragonal MoSi₂(112) from MoBr4, in which the co-reactant changes", "Thermal ALD from MoBr4 and SiH4 and then H2, in which the film or its face changes"], "conditions": "MoBr4 at 10 Pa for 2 s, then SiH4 at 100 Pa for 10 s, then H2 at 100 Pa for 10 s, each followed by 5 s in vacuum.", "method": {"slab": "The slab was cut from the crystal at rev-vdW-DF2's lattice (a = 3.215, c = 7.867 Å), and is 8.3 Å thick, with its lowest 57% of atoms held and Si outermost. In rev-vdW-DF2 it had the lowest surface energy of 19 endings of 9 low-index faces that aren't polar, each in its smallest cell, at chemical potentials midway between those of the film's equilibria with its two neighbouring solids.", "dft": "Plane-wave PAW DFT in our DFT code. Each adsorbed fragment and each step was calculated alone on a slab about 11 to 14 Å wide. Learned potentials proposed poses and paths, and rev-vdW-DF2 gave the structures and the adsorbates' harmonic vibrations. r²SCAN+rVV10, optB88-vdW and RPBE are single points on those. optB88-vdW is close kin to rev-vdW-DF2, so their agreement shows little. RPBE has no dispersion, and can leave a molecule unbound on those structures, which acts as a false barrier to its landing, so its kinetics means little for bulky precursors.", "network": "The steps were listed by rule: the loss of each ligand, the scissions of small fragments, chosen transfers of H and of ligands, and the ways to volatile products. A step outside that list may be faster. A metal complex or silane that any of our cycles doses is taken only in the pose in which it lands, even where a step makes it on the face. Some have a form that is lower by 0.2 to about 2 eV, so such a step can be far too slow.", "rates": "Harmonic transition-state theory, on the adsorbates' own modes less a saddle's lowest, with those under 50 cm⁻¹ raised to that, and ideal gases with their full entropy. There's no tunnelling, and equivalent paths count once. Diffusion and a molecule's landing in its adsorbed state are assumed to have no barrier. An atom joins or leaves a solid, with no barrier, as a bare adatom. On a flat face a lone one usually lies well above the solid, so the last ligand may leave more easily at a real step or island. A metal atom can also do so with one of the face's O, as at a kink, and in a further run with one halogen. Either can give etching, which may or may not be real. Where DFT's layers of a compound film's own elements, or of Al or Zn, gather into islands, atoms also pass straight between those and the solids, which can speed etching as well as growth, though a step's values are a lone adatom's. Other atoms first have to leave theirs.", "simulation": "Our own mean-field rate equations, with 15 sites a nm² and nothing fitted to measurements, ran from the clean face for up to 100 cycles. Residues can go on building up for thousands, so even a growth that isn't marked as still changing may later fall, or stop. By-products never return, one with a metal, Si or B but no C or H leaves no faster than its vapour pressure in that functional allows (where it isn't also a reactant, and the calculated solids and 100 Pa of O2 can make it up; RPBE's is often many powers of ten above the others', and can give false etching), and the face keeps its structure. In a cycle, residues stay on top and block the face, and a solid that their chemical potentials favour is only noted. The precursor was also run by itself, on the steps that all its cycles on this face share, and once more with its metal's carbides, nitrides, oxides and phosphides free to grow and one atomic layer of the film within reach. Any carbon of its own can also become graphite, with no barrier, in a third such run, and in no other. In those three its own O, and its N except on a nitride, are crowded as its other fragments are. No other solid has a surface of its own, so the model can miss the growth of an oxide that ends a real window. The cycles ended sooner only where they repeated exactly, or were very slow to integrate. Any others are marked as still changing if their deposit varied by over 5% plus 0.005 atoms a nm² in the last 30, unless they swing. A swing's mean can depend on the time steps. The metal and each calculated compound of the film's two elements can grow, with no barrier to nucleation or to mixing, though a bare metal atom reaches a compound only through its pure solid, and one atomic layer of the earlier film can react in each cycle, or in the whole of a reactant's run by itself. Many windows rest on that depth. Si or B that nothing takes up stays adsorbed, so its dose limits itself by assumption. Bare foreign adatoms that are under 1e-20 a site name no solid, unless the face also holds islands of them, or bare carbon chains.", "crowding": "A fragment's binding weakens as in DFT's layers of it, or of one with the same two or more atoms other than H, and steeply beyond the densest, which a small cell can make too sharp for a large ligand. Any other, and NH3, is raised by the layer's spreading pressure times its van der Waals footprint, and if it's volatile by at most its binding. Any attraction in DFT's layers is left out, unless single atoms gather into islands. A gas with a calculated vapour pressure counts as volatile above 1e-4 Pa, a sharp switch that can itself start or stop the growth. Only this cycle's own layers lend their curves, so another cycle on this face may crowd the same fragment differently. A molecule that may lie on top of the layer takes almost no room, so one that evaporates slowly can pile up past a layer. A metal complex's saddle is raised as its reactants are, and any other by the mean of its two sides. There are no hydrogen bonds between unlike species, so NH3 and H2O are hindered too much. In 5678 of our rev-vdW-DF2 calculations of a fragment or a saddle in a layer of another, made after this rule was chosen, the mean rise was 0.52 eV, and 0.80 eV by this rule, whose mean error was 0.50 eV (77% of the rises' mean size). 40% of those layers were of O, CO, Cl or F, and 75% on pure metals. A full layer can jam, since a step's products need their whole size in it, which can give a false lack of growth. Growth can be very sensitive to those sizes: making one residue 7% smaller cut one cycle's a hundredfold, and giving fragments that differ only in H their own sizes, in place of one, moved some onsets by over 200 K, in several functionals alike. The model also assumes that H crowds only H, that bare metal atoms crowd only each other, that a co-reactant's own O, N, halogen, Si, B, Al or Zn species crowd only each other (but for O beside a halide or oxide precursor), and that all the rest crowd each other. In DFT's layers those groups do crowd each other. The assumption stands in for a real layer's defects and for reactions on top of it, so the groups' amounts can add up to more than a real face holds. One further run has a single group."}, "checks_against_measurements": ["This model missed our pass mark against published processes (70% of each outcome right, and temperatures within 50 K, better than guessing their median and 75% in order). So did an earlier version, whose cases guided its changes. It ran at its own doses, on flat faces, and is fitted to no case, but wasn't built blind to any. Growth counted, self-limited or not, at any temperature that the paper tried, unless one foreign solid stayed favoured. The figures are rev-vdW-DF2's. Its new cases are too few for a pass. Of 6 processes that grew the metal, it grew it in 3, but all of those are just old cases with one more dose. In 6 that grew an oxide or a nitride, it grew no metal, but nothing else either. For 7 precursors, its temperatures of decomposition were a mean 219 K from the published ones (42% of the absolute temperature; +162 K with its sign), or 120 K (23%; +40 K) if their carbon can become graphite, against 85 K for guessing their median. Many of the published ones are only upper bounds, and one is disputed. On the old cases, which are no test of the changes, it grew the metal in 19 of the 24 that did (RPBE in 4, and rev-vdW-DF2 in 2 if every adsorbate crowds every other), and wrongly in 3 of the 11 that didn't. It was off by 78 K (16%; +58 K) in 18 lowest reported temperatures of growth, against 47 K for guessing, and by 267 K (50%; +255 K) in 8 of decomposition, or 126 K (24%; +37 K) with graphite, against 86 K. Temperatures outside 50 to 650 °C count as those ends, and without graphite 9 of the 15 precursors didn't decompose below 650 °C. Most of the processes that grew the metal burn the ligands of Ru, Rh or Ir, and none confirms the model's growth from a chloride, or of a silicide or an aluminide.", "Against the tabulated enthalpies of 26 whole reactions of 12 precursors (halides, carbonyls and RuO₄), for each molecule of precursor, the mean absolute error was 1.57 eV (47% of the mean size) in rev-vdW-DF2, 1.59 (47%) in r²SCAN+rVV10, 1.94 (57%) in optB88-vdW and 1.76 (52%) in RPBE. Every one was too far uphill in every method, so the methods' spread doesn't show this error. VASP repeated three of them in all but RPBE, and was a further 0.05 to 0.36 eV uphill (2% to 13% of the error). In rev-vdW-DF2, 93 differences between them of over 0.3 eV (5.1 on average) were 15% off, and 95% had the right sign. So rev-vdW-DF2 missed our pass mark (0.5 eV and 15%). For 3 that burn two precursors' ligands, the mean absolute error was 5.53 eV (8.9% of the mean size) in rev-vdW-DF2, 4.46 (7.1%) in r²SCAN+rVV10, 5.67 (9.1%) in optB88-vdW and 4.88 (7.8%) in RPBE. So rev-vdW-DF2 missed our pass mark (the same).", "Against 15 barriers of small molecules on Ru, Rh, Ir and NiAl, derived from measurements (three are those of functionals that match molecular beams, one of them RPBE), the mean absolute error was 0.41 eV (46% of the mean size) in rev-vdW-DF2, 0.50 (55%) in r²SCAN+rVV10, 0.35 (39%) in optB88-vdW and 0.16 (18%) in RPBE. On average rev-vdW-DF2 put the 7 from the gas 0.56 eV (77%) too low, the 5 splittings on the surface 0.29 eV (31%) too low and the 3 recombinations 0.28 eV (22%) too high. In rev-vdW-DF2, 29 differences between them of over 0.2 eV (0.87 on average) were 58% off, and 86% had the right sign. So rev-vdW-DF2 missed our pass mark (0.2 eV and 25%, with differences under 50% off and 85% right in sign). RPBE met it. Trends between faces are barely tested. No measured case had a halogen, a precursor or a large ligand, or was on Mo or a silicide.", "Against 9 binding energies of H, O and small molecules on Ru, Rh and Ir, derived from measurements, the mean absolute error was 0.33 eV (29% of the mean size) in rev-vdW-DF2, 0.49 (43%) in r²SCAN+rVV10, 0.33 (29%) in optB88-vdW and 0.29 (25%) in RPBE. In rev-vdW-DF2, all of them were too strong. RPBE's error is mostly that of NH₃ and two alkanes, which it binds too weakly or not at all. In rev-vdW-DF2, 7 differences between them of over 0.2 eV (0.61 on average) were 25% off, and 100% had the right sign. So rev-vdW-DF2 missed our pass mark (0.2 eV and 25%, with differences under 50% off and 85% right in sign). Trends between faces are barely tested. No measured case had a halogen, a precursor or a large ligand, or was on Mo or a compound."], "this_network": {"fragments": 25, "steps": {"with a saddle": 32, "with an estimated top": 3}, "layers": 6}, "how_steps_are_given": "Each functional's list is the reaction energy and the barrier (electronic, in eV), and log10 of the rate constant per second at 200, 300 and 400 °C. All are for the bare face, and count from reactants that lie apart, so crowding changes them. A rate is the constant times each reactant's coverage, and a landing's is for one site at its dose's pressure. The bonds and the prefactor are rev-vdW-DF2's, and the prefactor goes with the electronic barrier at 300 °C. The lists of fastest steps rank only scissions, chosen transfers and desorption, and not additions or most other reverse steps, which may be faster.", "cycle": {"simulation": "rev-vdW-DF2's at 350 °C", "outcome": "self-limited growth; a dose converts or removes nearly all of the main solid within reach, so the amounts may depend on that assumed depth", "its last cycle's balance for each Mo atom, to two figures, without traces but with side reactions, which an endless supply of gas can make huge": "MoBr4(g) + 3.3 SiH4(g) → MoSi2(s) + 0.29 SiBr4(g) + SiBr2(g) + 6.2 H2(g) + 0.81 HBr(g)", "route": "One closed route along that cycle's net flows, for one unit of MoSi2. Others run beside it, so its net reaction needn't be the balance. On balance this route takes up no H2.", "net": {"reaction": "MoBr4(g) + 4 SiH4(g) → MoSi2(s) + 2 SiBr2(g) + 8 H2(g)", "electronic energy, and free energy at 200, 300 and 400 °C with each gas at 1 bar, in eV": {"rev-vdW-DF2": [-1.43, -4.36, -4.91, -5.47], "r²SCAN+rVV10": [-0.5, -3.43, -3.98, -4.54], "optB88-vdW": [-0.75, -3.68, -4.23, -4.79], "RPBE": [-0.62, -3.55, -4.1, -4.66]}, "agreement": "The functionals agree on the sign at 300 °C, where they differ by up to 0.93 eV, or 22% of its mean size.", "by_other_methods": {"about": "Enthalpy at 298 K, partly from measurement. The gases and the solid's free atoms are in each method, in Gaussians, with rev-vdW-DF2's vibrations. The atoms condense by their elements' measured enthalpies of sublimation (CRC Handbook, 2000), and a compound forms from its elements in rev-vdW-DF2. It has no spin–orbit coupling, whose lowering of a heavy atom would put deposition further downhill. No rate or simulation uses it. Against the tabulated enthalpies of 12 reductions of gaseous halides and oxides by H₂, the mean absolute error was 0.46 eV (20% of the mean size) in ωB97M-V, 0.55 (23%) in ωB97M(2) and 0.35 (15%) in CCSD(T). So ωB97M-V missed our pass mark (0.5 eV and 15%). On the 26 reactions by which the slabs' methods were checked, the mean absolute error was 0.72 eV (21% of the mean size) in ωB97M-V, 0.85 (25%) in ωB97M(2) and 0.32 (9.4%) in CCSD(T). On the 3 that burn ligands, the mean absolute error was 1.68 eV (2.7% of the mean size) in ωB97M-V, 1.68 (2.7%) in ωB97M(2) and 0.32 (2.1%) in CCSD(T) (on the 1 that gave a value). No scored case had Rh or Ir.", "enthalpy_at_25_°C_eV": {"CCSD(T)": -2.19, "ωB97M-V": -2.22, "ωB97M(2)": -1.73}}}, "doses": [{"dose": "MoBr4", "sum": "7/5 MoSi2(s) + MoBr4(g) → 4/5 Mo3Si(s) + 2 SiBr2(g)", "steps": [{"step": "MoBr4(g) → MoBr4*", "rev-vdW-DF2": [-2.99, 0.0, 3.6, 3.6, 3.5], "r²SCAN+rVV10": [-3.01, 0.0, 3.6, 3.6, 3.5], "optB88-vdW": [-2.96, 0.0, 3.6, 3.6, 3.5], "RPBE": [-1.37, 0.0, 3.6, 3.6, 3.5]}, {"step": "MoBr4* → MoBr3* + Br*, with no saddle by assumption", "note": "Many starts of MoBr4* fell apart as they relaxed on the learned potential PET-MAD, so the simulation lets it split and rejoin with no saddle, beside any path that has one. DFT didn't test that.", "reaction_energy_eV": {"rev-vdW-DF2": -2.04, "r²SCAN+rVV10": -2.07, "optB88-vdW": -1.9, "RPBE": -2.21}}, {"step": "MoBr3* → MoBr2* + Br*", "rev-vdW-DF2": [-0.36, 0.08, 11.5, 11.6, 11.7], "r²SCAN+rVV10": [-0.48, 0.08, 11.5, 11.6, 11.7], "optB88-vdW": [0.07, 11.5, 11.6, 11.7], "RPBE": [-0.57, 0.06, 11.6, 11.8, 11.8], "bonds_at_the_saddle": "Mo–Br 2.92 Å", "log10_prefactor": 12.3}, {"step": "MoBr2* → MoBr* + Br*", "rev-vdW-DF2": [-0.04, 0.53, 7.0, 8.0, 8.7], "r²SCAN+rVV10": [0.02, 0.64, 5.8, 7.0, 7.8], "optB88-vdW": [-0.09, 0.51, 7.2, 8.2, 8.8], "RPBE": [-0.21, 0.52, 7.1, 8.0, 8.7], "bonds_at_the_saddle": "Mo–Br 3.16 Å", "log10_prefactor": 12.6}, {"step": "MoBr* → Mo* + Br*", "rev-vdW-DF2": [0.69, 0.91, 2.7, 4.4, 5.6], "r²SCAN+rVV10": [0.7, 1.0, 1.8, 3.6, 4.9], "optB88-vdW": [0.69, 0.92, 2.7, 4.4, 5.6], "RPBE": [0.68, 0.97, 2.1, 3.9, 5.2], "bonds_at_the_saddle": "Mo–Br 3.28 Å", "log10_prefactor": 12.4}, {"step": "Mo* → Mo(s)", "reaction_energy_eV": {"rev-vdW-DF2": -0.7, "r²SCAN+rVV10": -0.64, "optB88-vdW": -0.71, "RPBE": -0.48}}, {"step": "SiBr2* → SiBr2(g)", "times": "2", "rev-vdW-DF2": [2.22, 2.22, -5.4, -1.5, 1.2], "r²SCAN+rVV10": [2.57, 2.57, -9.2, -4.7, -1.5], "optB88-vdW": [2.19, 2.19, -5.2, -1.3, 1.4], "RPBE": [1.41, 1.41, 3.1, 5.5, 7.2], "log10_prefactor": 18.0}, {"step": "3/4 Mo5Si3(s) → 5/4 Mo3Si(s) + Si*", "times": "0.64", "reaction_energy_eV": {"rev-vdW-DF2": 0.75, "r²SCAN+rVV10": 0.87, "optB88-vdW": 0.73, "RPBE": 0.77}}, {"step": "1/2 Mo(s) + Si* → 1/2 MoSi2(s)", "times": "2", "reaction_energy_eV": {"rev-vdW-DF2": -0.72, "r²SCAN+rVV10": -0.85, "optB88-vdW": -0.66, "RPBE": -0.72}}, {"step": "5/7 MoSi2(s) → 1/7 Mo5Si3(s) + Si*", "times": "3.36", "reaction_energy_eV": {"rev-vdW-DF2": 0.59, "r²SCAN+rVV10": 0.69, "optB88-vdW": 0.53, "RPBE": 0.58}}, {"step": "Br* + Si* → SiBr*", "times": "2", "rev-vdW-DF2": [0.58, 0.79, 3.5, 5.0, 6.0], "r²SCAN+rVV10": [0.55, 0.84, 3.0, 4.6, 5.7], "optB88-vdW": [0.6, 0.75, 4.0, 5.4, 6.4], "RPBE": [0.61, 0.86, 2.8, 4.4, 5.5], "bonds_at_the_saddle": "Si–Br 2.42 Å", "log10_prefactor": 11.9}, {"step": "SiBr* + Br* → SiBr2*", "times": "2", "rev-vdW-DF2": [0.3, 0.46, 7.1, 8.0, 8.6], "r²SCAN+rVV10": [0.35, 0.57, 5.9, 7.0, 7.7], "optB88-vdW": [0.22, 0.4, 7.7, 8.4, 9.0], "RPBE": [0.43, 0.6, 5.5, 6.7, 7.5], "bonds_at_the_saddle": "Br–Si 2.45 Å", "log10_prefactor": 12.0}]}, {"dose": "SiH4", "sum": "4/5 Mo3Si(s) + 4 SiH4(g) → 12/5 MoSi2(s) + 8 H2(g)", "steps": [{"step": "SiH4(g) → SiH4*", "times": "4", "rev-vdW-DF2": [-0.23, 0.0, 5.2, 5.1, 5.1], "r²SCAN+rVV10": [-0.22, 0.0, 5.2, 5.1, 5.1], "optB88-vdW": [-0.28, 0.0, 5.2, 5.1, 5.1], "RPBE": [0.1, 0.1, 3.1, 3.6, 3.9]}, {"step": "SiH4* → SiH3* + H*", "times": "4", "rev-vdW-DF2": [-1.08, 0.46, 6.4, 7.2, 7.7], "r²SCAN+rVV10": [-1.25, 0.39, 7.2, 7.8, 8.3], "optB88-vdW": [-1.06, 0.55, 5.5, 6.4, 7.0], "RPBE": [-1.09, 0.6, 5.0, 6.0, 6.7], "bonds_at_the_saddle": "Si–H 1.83 Å", "log10_prefactor": 11.2}, {"step": "SiH3* → SiH2* + H*", "times": "4", "rev-vdW-DF2": [-0.35, 0.28, 8.9, 9.3, 9.6], "r²SCAN+rVV10": [-0.47, 0.24, 9.2, 9.6, 9.9], "optB88-vdW": [-0.28, 0.4, 7.5, 8.2, 8.7], "RPBE": [-0.2, 0.49, 6.6, 7.4, 8.0], "bonds_at_the_saddle": "Si–H 1.99 Å", "log10_prefactor": 11.7}, {"step": "SiH2* → SiH* + H*", "times": "4", "rev-vdW-DF2": [-0.22, 0.57, 6.9, 7.9, 8.6], "r²SCAN+rVV10": [-0.29, 0.65, 6.1, 7.3, 8.1], "optB88-vdW": [-0.13, 0.63, 6.4, 7.4, 8.2], "RPBE": [-0.25, 0.64, 6.2, 7.3, 8.1], "bonds_at_the_saddle": "Si–H 2.00 Å", "log10_prefactor": 13.0}, {"step": "SiH* → Si* + H*", "times": "4", "rev-vdW-DF2": [-0.4, 0.44, 8.8, 9.6, 10.1], "r²SCAN+rVV10": [-0.34, 0.53, 7.9, 8.8, 9.5], "optB88-vdW": [-0.42, 0.46, 8.6, 9.4, 10.0], "RPBE": [-0.44, 0.44, 8.8, 9.6, 10.1], "bonds_at_the_saddle": "Si–H 1.57 Å", "log10_prefactor": 13.4}, {"step": "1/5 Mo3Si(s) + Si* → 3/5 MoSi2(s)", "times": "4", "reaction_energy_eV": {"rev-vdW-DF2": -0.61, "r²SCAN+rVV10": -0.72, "optB88-vdW": -0.56, "RPBE": -0.61}}, {"step": "2 H* → H2*", "times": "8", "rev-vdW-DF2": [0.98, 1.68, -3.9, -0.9, 1.2], "r²SCAN+rVV10": [1.19, 1.86, -5.8, -2.5, -0.1], "optB88-vdW": [1.0, 1.76, -4.7, -1.6, 0.6], "RPBE": [0.97, 1.75, -4.6, -1.5, 0.7], "bonds_at_the_saddle": "H–H 0.95 Å", "log10_prefactor": 13.8}, {"step": "H2* → H2(g)", "times": "8", "rev-vdW-DF2": [0.06, 0.06, 11.5, 11.4, 11.4], "r²SCAN+rVV10": [0.06, 0.06, 11.5, 11.5, 11.4], "optB88-vdW": [0.08, 0.08, 11.3, 11.3, 11.2], "RPBE": [-0.02, 0.0, 12.3, 12.1, 12.0], "log10_prefactor": 12.0}]}]}, "competing_reactions": {"fastest_steps_of_each_reactant_and_ligand": {"MoBr4*": [{"step": "MoBr4* → MoBr3* + Br*", "rev-vdW-DF2": [-2.04, 0.05, 12.0, 12.1, 12.2], "r²SCAN+rVV10": [-2.07, 0.04, 12.2, 12.2, 12.3], "optB88-vdW": [-1.9, 0.04, 12.1, 12.2, 12.3], "RPBE": [-2.21, 0.0, 13.0, 12.9, 12.8], "bonds_at_the_saddle": "Mo–Br 3.20 Å", "log10_prefactor": 12.6}, {"step": "MoBr4* + SiH3* → MoBr3* + SiH3Br*", "note": "Its top isn't a converged saddle, but is held where a learned potential's was.", "rev-vdW-DF2": [-0.82, 7.2, 7.9, 8.3], "r²SCAN+rVV10": [-0.73, 0.32, 7.8, 8.4, 8.8], "optB88-vdW": [-0.69, 0.47, 6.2, 7.0, 7.6], "RPBE": [0.52, 5.7, 6.6, 7.2], "log10_prefactor": 11.2}, {"step": "MoBr4* + Si* → MoBr3* + SiBr*", "rev-vdW-DF2": [-1.46, 2.3, 4.1, 5.3], "r²SCAN+rVV10": [-1.52, 1.28, -1.2, 1.2, 2.8], "optB88-vdW": [-1.3, 0.88, 3.0, 4.7, 5.8], "RPBE": [-1.6, 1.01, 1.6, 3.5, 4.8], "bonds_at_the_saddle": "Mo–Br 3.08 Å, Br–Si 2.42 Å", "log10_prefactor": 12.4}, {"step": "MoBr4* → MoBr4(g)", "rev-vdW-DF2": [2.99, 2.99, -13.0, -7.7, -3.9], "r²SCAN+rVV10": [3.01, 3.01, -13.3, -7.9, -4.1], "optB88-vdW": [2.96, 2.96, -12.8, -7.5, -3.8], "RPBE": [1.37, 1.37, 4.2, 6.6, 8.2], "log10_prefactor": 18.6}], "SiH4*": [{"step": "SiH4* → SiH4(g)", "rev-vdW-DF2": [0.23, 0.23, 11.5, 11.7, 11.8], "r²SCAN+rVV10": [0.22, 0.22, 11.5, 11.8, 11.9], "optB88-vdW": [0.28, 0.28, 11.0, 11.3, 11.5], "RPBE": [-0.1, 0.0, 13.0, 13.1, 13.1], "log10_prefactor": 13.7}, {"step": "SiH4* → SiH3* + H*", "values": "as above"}, {"step": "SiH4* + Br* → SiH3* + HBr*", "rev-vdW-DF2": [0.71, 1.33, -2.0, 0.3, 1.9], "r²SCAN+rVV10": [0.73, 1.4, -2.8, -0.3, 1.4], "optB88-vdW": [0.76, 1.43, -3.0, -0.5, 1.2], "RPBE": [0.71, 1.53, -4.2, -1.5, 0.4], "bonds_at_the_saddle": "Si–H 1.78 Å, H–Br 1.82 Å", "log10_prefactor": 12.0}], "H2*": [{"step": "H2* → H2(g)", "values": "as above"}, {"step": "H2* → 2 H*", "rev-vdW-DF2": [-0.98, 0.7, 3.0, 4.2, 4.9], "r²SCAN+rVV10": [-1.19, 0.66, 3.4, 4.5, 5.2], "optB88-vdW": [-1.0, 0.76, 2.4, 3.6, 4.5], "RPBE": [-0.97, 0.78, 2.2, 3.4, 4.3], "bonds_at_the_saddle": "H–H 0.95 Å", "log10_prefactor": 10.3}, {"step": "H2* + Br* → HBr* + H*", "rev-vdW-DF2": [0.8, 1.01, -0.6, 1.1, 2.2], "r²SCAN+rVV10": [0.79, 1.0, -0.5, 1.2, 2.3], "optB88-vdW": [0.83, 1.08, -1.3, 0.5, 1.8], "RPBE": [0.83, 1.13, -1.9, 0.1, 1.4], "bonds_at_the_saddle": "H–H 1.03 Å, H–Br 1.70 Å", "log10_prefactor": 10.0}]}, "the_precursor_alone": {"about": "One dose and purge of the precursor on the clean face at 400 °C, in rev-vdW-DF2's simulation.", "gases_given_off_less_taken_up_per_nm2": {"MoBr4(g)": -9.0, "SiBr4(g)": 5.1, "SiBr2(g)": 4.1, "MoBr3(g)": 0.0091, "Br(g)": 0.008}, "left_on_each_nm2": {"MoBr2*": 2.0, "MoBr3*": 1.1, "MoBr*": 0.23, "Br*": 0.063}, "one_of_its_routes": "3/20 MoSi2(s) + MoBr4(g) → 1/20 Mo3Si(s) + MoBr3* + 1/4 SiBr4(g)", "steps": [{"step": "MoBr4(g) → MoBr4*", "values": "as above"}, {"step": "MoBr4* → MoBr3* + Br*, with no saddle by assumption", "values": "as above"}, {"step": "5/7 MoSi2(s) → 1/7 Mo5Si3(s) + Si*", "times": "0.21", "values": "as above"}, {"step": "3/4 Mo5Si3(s) → 5/4 Mo3Si(s) + Si*", "times": "0.04", "values": "as above"}, {"step": "Br* + Si* → SiBr*", "times": "1/4", "values": "as above"}, {"step": "SiBr* + Br* → SiBr2*", "times": "1/4", "values": "as above"}, {"step": "SiBr2* + Br* → SiBr3*", "times": "1/4", "rev-vdW-DF2": [0.42, 0.52, 6.4, 7.4, 8.1], "r²SCAN+rVV10": [0.46, 0.63, 5.3, 6.4, 7.3], "optB88-vdW": [0.36, 0.58, 5.8, 6.9, 7.6], "RPBE": [0.25, 0.7, 4.5, 5.8, 6.7], "bonds_at_the_saddle": "Br–Si 2.42 Å", "log10_prefactor": 11.9}, {"step": "SiBr3* + Br* → SiBr4*", "times": "1/4", "rev-vdW-DF2": [1.61, 1.98, -7.9, -4.2, -1.6], "r²SCAN+rVV10": [1.72, 2.33, -11.6, -7.3, -4.2], "optB88-vdW": [1.63, 2.0, -8.0, -4.3, -1.7], "RPBE": [1.53, 2.05, -8.6, -4.8, -2.2], "bonds_at_the_saddle": "Si–Br 2.29 Å", "log10_prefactor": 13.2}, {"step": "SiBr4* → SiBr4(g)", "times": "1/4", "rev-vdW-DF2": [0.54, 0.54, 11.5, 12.3, 12.8], "r²SCAN+rVV10": [0.56, 0.56, 11.3, 12.1, 12.7], "optB88-vdW": [0.65, 0.65, 10.3, 11.3, 12.0], "RPBE": [-0.26, 0.0, 13.0, 13.1, 13.1], "log10_prefactor": 17.0}]}, "by_thermodynamics": {"about": "Each reactant's most favourable overall reaction by itself or with the film, whatever its rate, among the calculated solids and this network's gases, by rev-vdW-DF2's free energy at 300 °C.", "MoBr4": {"reaction": "8/7 MoSi2(s) + MoBr4(g) → 3/7 Mo5Si3(s) + SiBr4(g)", "electronic energy, and free energy at 200, 300 and 400 °C with each gas at 1 bar, in eV": {"rev-vdW-DF2": [-1.67, -1.53, -1.5, -1.47], "r²SCAN+rVV10": [-1.45, -1.31, -1.28, -1.25], "optB88-vdW": [-1.63, -1.49, -1.46, -1.43], "RPBE": [-1.31, -1.17, -1.14, -1.11]}, "agreement": "The functionals agree on the sign at 300 °C, where they differ by up to 0.36 eV, or 27% of its mean size."}, "SiH4": {"reaction": "SiH4(g) → Si(s) + 2 H2(g)", "electronic energy, and free energy at 200, 300 and 400 °C with each gas at 1 bar, in eV": {"rev-vdW-DF2": [-0.24, -0.74, -0.84], "r²SCAN+rVV10": [-0.18, -0.69, -0.78, -0.88], "optB88-vdW": [-0.2, -0.7, -0.8, -0.9], "RPBE": [0.0, -0.51, -0.6, -0.7]}}, "H2": "none"}, "decomposition_in_the_gas": {"method": "Single points in Gaussian bases in our DFT code, on PBE0-D3(BJ) structures, for the single steps that a search with the learned potential OrbMol-v2 found likeliest. Saddles have transition-state theory's rates, and bonds that break without one a ceiling, from rejoining at every collision. The rates are for 10 Pa of the vapour in 100 Pa of N2, and are forward ones alone, so less is lost where the products rejoin. Surfaces, chains and routes of several steps aren't counted, and can be far faster. Against 5 measured rates of silanes' and aluminium alkyls' eliminations at high pressure, the rates were off by a mean factor of 18.1 in ωB97M-V, 19.8 in PBE0-D3(BJ) and 86.0 in r²SCAN-D4. As free-energy barriers, in ωB97M-V, 8 differences between them of over 0.2 eV (0.68 on average) were 29% off, and 100% had the right sign. So ωB97M-V missed our pass mark (tenfold, with differences under 50% off and 85% right in sign). No transition metal's rate was checked, nor the slowing at low pressure. These rates aren't in the simulation.", "MoBr4": {"fastest_at_400_°C": "MoBr4 → MoBr3 + Br", "log10 of a ceiling on the calculated channels' forward rate per second at 200, 300 and 400 °C": {"ωB97M-V": [-12.1, -7.7, -4.7], "PBE0-D3(BJ)": [-14.4, -9.6, -6.3], "r²SCAN-D4": [-16.7, -11.4, -7.8], "ωB97M(2)": [-14.8, -9.8, -6.5], "CCSD(T)": [-13.7, -9.0, -5.8]}}, "SiH4": {"fastest_at_400_°C": "SiH4 → SiH2 + H2", "doubts": ["This molecule is one of the check's. At 837 °C and high pressure, ωB97M-V's rate for single molecules is 7.4 times too slow."], "log10 of the calculated channels' forward rate per second at 200, 300 and 400 °C": {"ωB97M-V": [-13.9, -9.4, -6.3], "PBE0-D3(BJ)": [-14.8, -10.2, -6.9], "r²SCAN-D4": [-15.2, -10.5, -7.2], "ωB97M(2)": [-14.9, -10.2, -7.0], "CCSD(T)": [-14.4, -9.8, -6.7]}}, "H2": {"fastest_at_400_°C": "H2 → 2 H", "log10 of a ceiling on the calculated channels' forward rate per second at 200, 300 and 400 °C": {"ωB97M-V": [-39.8, -31.6, -25.8], "PBE0-D3(BJ)": [-38.0, -30.1, -24.5], "r²SCAN-D4": [-39.4, -31.3, -25.6], "ωB97M(2)": [-39.8, -31.6, -25.8], "CCSD(T)": [-40.2, -31.9, -26.1]}}}}, "simulated_growth": {"about": "Simulated every 25 °C. Growth is the metal's atoms a nm² in the last cycle, and counts from 0.15. It's unlimited, as in chemical vapour deposition, if it's over 30 or if a dose of the precursor by itself still deposits over a quarter as much after 200 to 1,900 s of it, on the shared steps, which lack any traps or routes that this cycle's add. That deposit may then still be changing, by tenfold or more. What one reactant deposits otherwise is named at about that share, and etching is a net loss of the metal. Such rates assume an endless supply of gas. Self-limited growth needn't be saturated, since the cycle may clear the residues that stop a reactant by itself. A window is where growth is self-limited, the metal's share of the deposit is within 9 at.% of the film's, the precursor doesn't go on depositing with its residues, and no foreign solid is named. One is named only if it's favoured at the end of every dose (in unlimited growth, of the precursor's), among the elements and the incomplete set of compounds, nearly all binary, that were calculated. The face also has to hold over one atom a nm² of each of its foreign elements, even if only in whole ligands, so a solid may be favoured within a window too. Of several, the one that gains most for each of its atoms is named, though another may be more stable. All four functionals put every checked deposition from a halide, a carbonyl or RuO4 too far uphill, by about half of its enthalpy's mean size, so a lack of growth, or etching, may be false even where they agree.", "doubt": "Any metal from the precursor by itself grows at this compound face's rates, though it would soon cover the face, so such growth may be false. MoBr3 leaves as fast as its vapour pressure in the model allows at 400 °C in r²SCAN+rVV10. That rate is an upper bound, and the pressure can be several powers of ten off, so any etching, onset or end of growth there is unsure. In rev-vdW-DF2 at 300 to 400 °C a dose converts or removes nearly all of the main solid in the one layer within reach, so with a deeper reach it might go on. Near or below the simulated amounts of Si*, DFT's layers rebuild the face or react, so their saturation is unsure, and a real face may go on reacting. Whether rev-vdW-DF2 has a window rests on which adsorbates are assumed to crowd each other.", "rev-vdW-DF2": {"outcomes": {"50 °C": "no growth of MoSi2", "75 to 100 °C": "no growth of MoSi2, with solid MoBr2 favoured", "125 to 225 °C": "no growth of MoSi2", "250 to 275 °C": "self-limited growth, off the film's composition", "300 to 625 °C": "self-limited growth; a dose converts or removes nearly all of the main solid within reach, so the amounts may depend on that assumed depth", "650 °C": "unlimited growth; a dose converts or removes nearly all of the main solid within reach, so the amounts may depend on that assumed depth"}, "°C": [100, 150, 200, 250, 300, 350, 400], "Mo in a cycle": [0, 0.0089, 0.024, 0.68, 4.8, 9.9, 13], "Si in a cycle": [0, -0.015, 0.0072, 0.46, 9.0, 20, 26], "Mo from the precursor alone": [0, 0, 0.009, 0, -0.025, 0, 0], "at_225_°C_where_the_cycles_give_no_growth": {"left_on_each_nm2": {"SiBr3*": 3.0, "MoBr3*": 2.4, "H*": 2.3, "MoBr2*": 0.56}, "most_limiting_step": "SiH4* → SiH3* + H*, in the dose and purge of SiH4. Its barrier on the bare face is 0.46 eV. Made ten times faster both ways, it raises the growth a few cycles later from 0.12 to 0.54, the most of 17 tried that pile up no residue. Over the last 20 of 200 more cycles the mean growth is 0.71 with that haste, and 0.12 without."}}, "r²SCAN+rVV10": {"outcomes": {"50 to 275 °C": "no growth of MoSi2", "300 °C": "self-limited growth, off the film's composition", "325 to 650 °C": "self-limited growth; a dose converts or removes nearly all of the main solid within reach, so the amounts may depend on that assumed depth"}, "°C": [100, 150, 200, 250, 300, 350, 400], "Mo in a cycle": [0, 0, 0, 0.04, 0.57, 4.2, 8.2], "Si in a cycle": [0, 0, 0, 0.012, 0.45, 8.4, 16], "Mo from the precursor alone": [0, 0, 0, 0, 0, 0, 0], "earlier_cycles_that_did_grow_where_the_last_doesn't,_if_ten_or_more": {"275 °C": 16}, "at_275_°C_where_the_cycles_give_no_growth": {"left_on_each_nm2": {"SiBr3*": 3.0, "H*": 2.3, "MoBr2*": 1.8, "MoBr3*": 1.4}, "most_limiting_step": "SiH4* → SiH3* + H*, in the dose and purge of SiH4. Its barrier on the bare face is 0.39 eV. Made ten times faster both ways, it raises the growth a few cycles later from 0.14 to 0.33, the most of 15 tried that pile up no residue. Over the last 20 of 200 more cycles the mean growth is 0.47 with that haste, and 0.14 without."}}, "optB88-vdW": {"outcomes": {"50 to 100 °C": "no growth of MoSi2, with solid MoBr2 favoured", "125 °C": "no growth of MoSi2", "150 to 200 °C": "no growth of MoSi2, with solid MoBr2 favoured", "225 °C": "no growth of MoSi2", "250 to 275 °C": "self-limited growth, off the film's composition", "300 °C": "self-limited growth, off the film's composition; a dose converts or removes nearly all of the main solid within reach, so the amounts may depend on that assumed depth", "325 to 650 °C": "self-limited growth; a dose converts or removes nearly all of the main solid within reach, so the amounts may depend on that assumed depth"}, "°C": [100, 150, 200, 250, 300, 350, 400], "Mo in a cycle": [0, 0, 0.0077, 0.19, 1.9, 9.2, 13], "Si in a cycle": [0, 0, 0, 0.07, 1.2, 18, 27], "Mo from the precursor alone": [0, 0.018, 0.0087, -0.043, 0, 0, 0], "still_changing_in_the_last_cycle": "50, 150 and 200 °C", "at_225_°C_where_the_cycles_give_no_growth": {"left_on_each_nm2": {"SiBr3*": 3.0, "H*": 2.4, "MoBr3*": 2.3, "MoBr2*": 0.6}, "most_limiting_step": "Br* + H* → HBr*, in the dose and purge of SiH4. Its barrier on the bare face is 1.87 eV. Made ten times faster both ways, it raises the growth a few cycles later from 0.035 to 0.1, the most of 17 tried that pile up no residue. Over the last 20 of 200 more cycles the mean growth is 0.1 with that haste, and 0.035 without."}}, "RPBE": {"outcomes": {"50 to 425 °C": "no growth of MoSi2", "450 to 525 °C": "self-limited growth, off the film's composition", "550 to 650 °C": "self-limited growth, off the film's composition; a dose converts or removes nearly all of the main solid within reach, so the amounts may depend on that assumed depth"}, "°C": [100, 150, 200, 250, 300, 350, 400], "Mo in a cycle": [0, 0, 0, 0, 0.0089, 0.023, 0.035], "Si in a cycle": [-0.0093, -0.0052, 0, 0, 0, 0.0078, 0.012], "Mo from the precursor alone": [0.011, -0.011, 0, -0.013, -0.038, "etches all within reach", "etches all within reach"], "still_changing_in_the_last_cycle": "175 °C", "at_400_°C_where_the_cycles_give_no_growth": {"left_on_each_nm2": {"MoBr*": 4.5, "Br*": 0.32, "H*": 0.2}, "most_limiting_step": "SiH4* → SiH3* + H*, in the dose and purge of SiH4. Its barrier on the bare face is 0.60 eV. Made ten times faster both ways, it raises the growth a few cycles later from 0.035 to 1.2, the most of 16 tried that pile up no residue. Over the last 20 of 200 more cycles the mean growth is 1.2 with that haste, and 0.035 without."}}, "rev-vdW-DF2, if every adsorbate crowds every other": {"50 to 150 °C": "no growth of MoSi2, with solid MoBr2 favoured", "175 to 450 °C": "no growth of MoSi2", "475 °C": "self-limited growth; a dose converts or removes nearly all of the main solid within reach, so the amounts may depend on that assumed depth", "500 °C": "unlimited growth, off the film's composition", "525 to 600 °C": "self-limited growth; a dose converts or removes nearly all of the main solid within reach, so the amounts may depend on that assumed depth", "625 to 650 °C": "unlimited growth; a dose converts or removes nearly all of the main solid within reach, so the amounts may depend on that assumed depth"}, "rev-vdW-DF2, if a metal atom can join or leave the film with one halogen, as at a kink": {"50 to 125 °C": "no growth of MoSi2, with solid MoBr2 favoured", "150 to 225 °C": "no growth of MoSi2", "250 to 275 °C": "self-limited growth, off the film's composition", "300 to 625 °C": "self-limited growth; a dose converts or removes nearly all of the main solid within reach, so the amounts may depend on that assumed depth", "650 °C": "unlimited growth; a dose converts or removes nearly all of the main solid within reach, so the amounts may depend on that assumed depth"}}, "one_simulated_cycle": {"about": "Cycle 10 of rev-vdW-DF2's simulation at 350 °C, on each nm². Only the largest amounts are given.", "doses": [{"dose": "MoBr4", "gases_given_off_less_taken_up": {"MoBr4(g)": -9.9, "SiBr2(g)": 9.9, "SiBr4(g)": 2.9, "HBr(g)": 0.4, "SiHBr3(g)": 0.027, "H2(g)": 0.012}, "left_after_its_purge": {"MoBr3*": 1.8, "MoBr2*": 1.2, "SiBr3*": 0.68, "Br*": 0.099}, "change_in_solids": {"MoSi2(s)": -5.0, "Mo3Si(s)": 3.7, "Mo5Si3(s)": 0.15}}, {"dose": "SiH4", "gases_given_off_less_taken_up": {"H2(g)": 62, "SiH4(g)": -33, "HBr(g)": 7.2, "SiHBr3(g)": 0.06, "SiBr2(g)": 0.033, "SiBr4(g)": 0.023}, "left_after_its_purge": {"Si*": 7.6, "Br*": 2.4, "H*": 0.42}, "change_in_solids": {"MoSi2(s)": 15, "Mo3Si(s)": -3.7, "Mo5Si3(s)": -0.15}}, {"dose": "H2", "gases_given_off_less_taken_up": {"HBr(g)": 0.44, "H2(g)": -0.24}, "left_after_its_purge": {"Si*": 7.6, "Br*": 2.0, "H*": 0.47}, "change_in_solids": {}}]}, "simulated_window_up_to_400_°C": {"rev-vdW-DF2": "300 to 400 °C", "r²SCAN+rVV10": "325 to 400 °C", "optB88-vdW": "325 to 400 °C", "RPBE": "none", "agreement": "The functionals disagree on whether there is one.", "rev-vdW-DF2, if every adsorbate crowds every other": "none", "rev-vdW-DF2, if a metal atom can join or leave the film with one halogen, as at a kink": "300 to 400 °C", "caveat": "Within rev-vdW-DF2's window, a long dose of the precursor by itself favours solid MoBr2. It might go on decomposing on that solid, which the model can't show, so a real window may end far lower.", "solids_within_a_cycle": "At 350 °C rev-vdW-DF2 favours solid MoBr2 after MoBr4, by 0.09 eV an atom. The model keeps such atoms on top, for another dose to remove, so a real film may be less pure, or that solid.", "self-limited growth, without the window's other conditions": {"rev-vdW-DF2": "250 to 400 °C", "r²SCAN+rVV10": "300 to 400 °C", "optB88-vdW": "250 to 400 °C", "RPBE": "none"}}}